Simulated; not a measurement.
{"property": "how strain changes a point defect's energies", "host": "B20 CoSi", "formula": "CoSi", "defect": "Rh on a site of Co", "symbol": "Rh_Co", "method": "Plane-wave PAW DFT, in a supercell of 128 sites with 4×4×4 k-points, Methfessel–Paxton smearing of 0.2 eV and the defect's own symmetry, at 0 K and without vibrations, dispersion or spin–orbit coupling. It started on that site and was rattled and relaxed, and no other site was searched. PBEsol relaxed the atoms to 0.005 eV/Å without strain, and to 0.01 at each strain of the series. r²SCAN and RPBE each moved the atoms again, without strain. Each method has its own lattice and elastic constants, and its cutoff's middle is 390 eV in PBEsol, 570 eV in r²SCAN and 390 eV in RPBE. Each relaxed cell was searched for lower electronic states of that symmetry. A strained one starts from the unstrained structure and magnetic order, so another form may come lower under strain. Dipoles come from the stress less the perfect supercell's, averaged over the defect's own symmetry.", "known_error": "On about 4×4×4 k-points the main method (PBEsol, or RPBE in Fe, Co and Ni) missed 63 measured volumes of solutes and vacancies in elemental metals by just over 25% of their mean size on average, with every clear sign right, which narrowly fails a mark that was set beforehand. It was worst in iron and for both vacancies that were checked, whose contractions came out about twice the measured ones. No compound was checked. The series' departures from straight lines depend on the k-mesh, and are unsure.", "definitions": "Strain and stress are positive in tension. The conventional cell's a lies along x and its b in the plane of x and y, and tensors are listed as xx, yy, zz, yz, xz and xy. The elastic dipole is minus the formation energy's slope in the strain, with the atoms' chemical potentials fixed. The relaxation volume is that energy's slope in the pressure, where 1 Å³ is 6.24 meV/GPa. It's the crystal's change of volume at a fixed number of sites. An atom's listed neighbours are only its nearest, and may leave out bonds that are over about a tenth longer. Under biaxial strain the crystal is a film on the named plane with a free face, and under uniaxial stress a bar along the named direction with free sides, both by linear elasticity.", "notes": [], "host_crystal": {"space_group": "P2_13", "a_b_c_Å": {"PBEsol": [4.385, 4.385, 4.385], "r²SCAN": [4.382, 4.382, 4.382], "RPBE": [4.458, 4.458, 4.458]}, "volume_per_atom_Å3": {"PBEsol": 10.54, "r²SCAN": 10.52, "RPBE": 11.08}, "bulk_modulus_GPa": {"PBEsol": 241, "r²SCAN": 246, "RPBE": 208}, "elastic_constants_in_PBEsol_GPa": {"C11": 406, "C12": 159, "C44": 131}}, "structure_in_PBEsol": {"point_group_within_0.04_Å": "3", "in_words": "One Rh has 7 Si at 2.36 to 2.47 Å, and lies on a site of Co, which in the perfect crystal has 7 neighbours at a mean 2.35 Å.", "nearest_atoms_Å": ["Rh 0.00 0.00 0.00", "Si -1.36 -1.36 -1.36", "Si 0.08 0.89 -2.20", "Si 0.89 -2.20 0.08", "Si -2.20 0.08 0.89", "Si 2.30 0.05 0.90", "Si 0.05 0.90 2.30", "Si 0.90 2.30 0.05"]}, "Bader_charges_and_volumes_in_PBEsol": "Rh -1.21 e and 15.4 Å³; the perfect host's Co -0.54 e and 11.1 Å³; the perfect host's Si +0.54 e and 10.0 Å³", "elastic_dipole_eV": {"PBEsol": [7.7, 7.7, 7.7, 0.4, 0.4, 0.4], "r²SCAN": [8.2, 8.2, 8.2, 0.5, 0.5, 0.5], "RPBE": [6.8, 6.8, 6.8, 0.4, 0.4, 0.4]}, "relaxation_volume_Å3": {"PBEsol": 5.1, "r²SCAN": 5.3, "RPBE": 5.3}, "slopes_of_the_formation_energy": {"meV_per_%_of_biaxial_strain": {"(0 0 1)": {"PBEsol": -94, "r²SCAN": -102, "RPBE": -82}}, "meV_per_%_of_strain_under_uniaxial_stress": {"[1 0 0]": {"PBEsol": -34, "r²SCAN": -37, "RPBE": -29}}}, "agreement_of_the_methods": "Each of the defect's volumes and slopes has 3 methods. Of the 3 that aren't close to zero, they agree on every sign, and their range is a median 19% of the largest size. With PBEsol on 6×6×6 k-points, the relaxation volume of the defect is 5.1 Å³ against 5.1, which differs by 0% of the host's volume per atom. Its dipole's components change by up to 0.0 eV and its principal values by 0.0, of at most 8.6.", "series_in_PBEsol": {"hydrostatic_pressure": {"volume_change_%": [-1.5, 0.0, 1.5], "pressure_GPa": [3.76, 0.0, -3.48], "defect": {"change_in_formation_energy_meV": [119, 0, -113], "mean_distance_from_Rh_to_its_7_nearest_Si_Å": [2.403, 2.414, 2.426]}}, "biaxial_strain_on_(0 0 1)": {"strain_%": [-2.0, -1.0, 0.0, 1.0, 2.0], "stress_GPa": [-9.63, -4.6, 0.0, 4.21, 8.05], "volume_change_per_unit_strain": 1.22, "defect": {"change_in_formation_energy_meV": [205, 98, 0, -90, -172], "mean_distance_from_Rh_to_its_7_nearest_Si_Å": [2.396, 2.405, 2.414, 2.424, 2.434]}}, "uniaxial_stress_along_[1 0 0]": {"strain_%": [-1.0, 0.0, 1.0], "stress_GPa": [-3.31, 0.0, 3.02], "volume_change_per_unit_strain": 0.44, "defect": {"change_in_formation_energy_meV": [35, 0, -32], "mean_distance_from_Rh_to_its_7_nearest_Si_Å": [2.411, 2.414, 2.418]}}}, "run_times": ["PBEsol relaxation, in the DFT code (128 atoms): 32 s on 32 vCPUs (Intel Xeon).", "PBEsol relaxation and search for lower states of the perfect supercell, in the DFT code, 2 runs (128 atoms): 75 to 254 s each on 32 vCPUs (AMD EPYC, Intel Xeon).", "PBEsol relaxation and search for lower states, in the DFT code, 2 runs (128 atoms): 263 to 523 s each on 32 vCPUs (Intel Xeon).", "PBEsol relaxations and searches for lower states under strain of the perfect supercell, in the DFT code, 3 runs (128 atoms): 165 to 366 s each on 32 vCPUs (AMD EPYC).", "PBEsol relaxations and searches for lower states under strain, in the DFT code, 3 runs (128 atoms): 383 to 3,875 s each on 32 vCPUs (AMD EPYC, Intel Xeon).", "r²SCAN relaxation and search for lower states of the perfect supercell, in the DFT code (128 atoms): 139 s on 32 vCPUs (AMD EPYC).", "r²SCAN relaxation and search for lower states, in the DFT code (128 atoms): 1,487 s on 32 vCPUs (Intel Xeon).", "RPBE relaxation and search for lower states of the perfect supercell, in the DFT code (128 atoms): 73 s on 32 vCPUs (AMD EPYC).", "RPBE relaxation and search for lower states, in the DFT code (128 atoms): 406 s on 32 vCPUs (Intel Xeon)."]}